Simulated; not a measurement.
{"step": "Si2H6* → 2 SiH3*", "covered_by": "(CH3)3CN*, 3 in the cell, or 1.7 a nm²", "face": "Mo(110)", "about": "Part of a network of reactions for the thermal atomic layer deposition of Mo on itself. The slab was cut from the crystal at rev-vdW-DF2's lattice (a = 3.149 Å), and is 6.7 Å thick, with its lowest 50% of atoms held. In rev-vdW-DF2's tests of this slab with Cl, CO and an adatom, a finer k-mesh than the energies' moved an energy of adsorption by up to 0.03 eV (1.5%), a wider cell (where the site was the same) by 0.02 eV (0.8%), and more held layers by 0.02 eV (0.9%), where the percentages are of those energies' mean size. ", "method": "Plane-wave PAW DFT in our DFT code. rev-vdW-DF2 made the structures and vibrations, from starts that learned potentials proposed, and r²SCAN+rVV10, optB88-vdW and RPBE are single points on those structures. optB88-vdW is close kin to rev-vdW-DF2, so their agreement shows little. RPBE has no dispersion, so it binds large fragments too weakly, to the slab and to each other. A star marks what is adsorbed. Energies are electronic, with no zero-point energy unless they say so. PET-MAD ran with D3 dispersion. The slab is Mo100, with its lowest 50 atoms held, in a cell of 1.75 nm² by 27.5 Å, with a dipole correction. Its k-mesh is 2×2 shifted for structures and 3×3 for energies, which are extrapolated from a Gaussian smearing of 0.2 eV. Each energy had a search for lower electronic states. rev-vdW-DF2's also tested for a magnet, and the other methods have spin only where it found one. In a bond or a structure the slab's atoms are marked (s) and the layer's (l), and z is from the slab's highest atom under the layer alone. Atoms count as bonded within 1.22 times the sum of their covalent radii plus 0.1 Å, and hollows of different stacking aren't told apart. Wavenumbers are with the slab held still, so by the reduced mass the stretch of a bond to one of its atoms is too low, by up to about half where that atom is much the lighter. The layer is held still too, so the stretch of a heavy atom's bond to one of its light atoms can be several times too low. The layer's copies are spectators, and whatever the equation names is added to them. Every structure has that same count, which stay whole on the slab but are arranged anew, and its energy is taken against the layer alone, as its own search arranged it, which needn't be the lowest way. What is added can squeeze the spectators into the rest of a small cell, which can cost more than on a wide face at this coverage. Only a metal atom that is added, bare or in a complex, may bond to spectators, and not if one of its ligands is their like. Any other bond to one counts as another species, and so as another step. Whether such a layer would form, or last at a process's temperature, isn't tested here. Each reactant and product is at its lowest found, in a cell of its own with the whole layer. But Si2H6* was sought by landing the free molecule, so a lower form may lie behind a barrier. A path may pass through such a form, and the values still count from the given one.", "the_layer_alone_in_rev-vdW-DF2": {"copies_by_their_bonds": {"N to 3 Mo": 3}}, "search": "The learned potential PET-MAD began 36 scans and 80 guesses with the bonds half made, and refined the lowest. DFT tried 4 of its lowest paths, and a lower one may exist. Moves between sites, of the spectators too, are taken to be faster than the step.", "known_errors": ["Against 15 barriers of small molecules on Ru, Rh, Ir and NiAl, derived from measurements (three are those of functionals that match molecular beams, one of them RPBE), the mean absolute error was 0.41 eV (46% of the mean size) in rev-vdW-DF2, 0.50 (55%) in r²SCAN+rVV10, 0.35 (39%) in optB88-vdW and 0.16 (18%) in RPBE. On average rev-vdW-DF2 put the 7 from the gas 0.56 eV (77%) too low, the 5 splittings on the surface 0.29 eV (31%) too low and the 3 recombinations 0.28 eV (22%) too high. In rev-vdW-DF2, 29 differences between them of over 0.2 eV (0.87 on average) were 58% off, and 86% had the right sign. So rev-vdW-DF2 missed our pass mark (0.2 eV and 25%, with differences under 50% off and 85% right in sign). RPBE met it. Trends between faces are barely tested. No measured case had a halogen, a precursor or a large ligand, or was on Mo or a silicide.", "That check is of clean faces. Among spectators only two values were checked, water's binding among O on Ru and CO's barrier to burning among O on Rh (with 0.44 of a layer, against the measured 0.5), and the mean absolute error was 0.18 eV (20% of the mean size) in rev-vdW-DF2, 0.33 (37%) in r²SCAN+rVV10, 0.18 (21%) in optB88-vdW and 0.27 (30%) in RPBE. These are too few for a pass.", "A lower arrangement may exist. A fragment that is no step's reactant has seldom had such a start.", "Of 161 random states and tops on covered faces, a search twice as long from another seed found one lower by over 0.1 eV for 29 (18%), by 1.12 eV at most, and only a higher one for 25. It found one for 1 of the 2 that had none.", "In 14 random cases with no spin in the narrower cells, VASP's r²SCAN+rVV10 gave the saddles' heights over their two ends within 0.008 eV of this program's on average (1.0% of their mean size), and 0.04 eV at worst."], "outcome": "On the lowest proposed path DFT couldn't converge this step's saddle, so the barrier is only an estimate, which may be too high or too low. The top is no stationary point: DFT relaxed it with its reacting coordinates held where PET-MAD's path was highest, and with springs on any other bond within the adsorbate that was about to part. Its distances from the slab were held too, as a first relaxation slid away from that point or was otherwise unsound. ", "reaction_energy_eV": {"covered": {"rev-vdW-DF2": -4.21, "r²SCAN+rVV10": -4.7, "optB88-vdW": -3.83, "RPBE": -3.59, "range": "1.11 eV, 27% of their mean size (0.87 eV without RPBE)", "signs": "agree"}}, "in_rev-vdW-DF2": {"apart": {"Si2H6*": "it lies clear of the slab", "SiH3*": "Si to 3 Mo; H to 1 Mo (×2)"}, "at_the_top": {"bonds_to_the_slab_Å": "none, and the nearest contact is 2.72 Å", "own_bonds_Å": {"Si1–H2": 1.49, "Si1–H3": 1.49, "Si1–H4": 1.5, "Si1–Si5": 2.38, "Si5–H6": 1.49, "Si5–H7": 1.52, "Si5–H8": 1.49}, "bader_charge_e": -0.04, "bader_charges_e": {"Si1": 1.96, "H2": -0.65, "H3": -0.65, "H4": -0.65, "Si5": 1.9, "H6": -0.65, "H7": -0.65, "H8": -0.65}, "work_function_eV": {"the_layer_alone": 3.92, "with_it": 3.92}, "wavenumbers_cm-1": "32 58 87 122 155 281 318 396 421 476 585 598 802 875 890 920 941 959 1948 2103 2157 2160 2165 2167", "to_the_nearest_spectators_Å": ["Si5–H(l) 2.51", "Si1–H(l) 2.56", "Si5–H(l) 4.04"]}}, "notes": ["Some of the clean face's values are from a cell of another width.", "Past the top further bonds part, to give 2 SiH2* + 2 H*, so the path doesn't end at the equation's products.", "In RPBE the reactant lies above the free molecule at this structure, so barriers and rates from that state mean little there."], "doubts": ["Some of these results are doubtful; see the notes after them."], "notes_on_the_results": {"doubts": ["In rev-vdW-DF2 1 of 4 starts of Si2H6* didn't stay as they were. The lowest of those became SiH3SiH2* + H*, 2.83 eV below the given state, which may be short-lived.", "On PET-MAD 47 of 56 starts of Si2H6* broke up, so it may split where it reaches the slab, as most of those starts put it in a ready hole in the layer. Its state is only the lowest that stayed whole.", "In rev-vdW-DF2 1 of 4 starts of SiH3* didn't stay as they were. The lowest of those became SiH2* + H*, 0.12 eV below the given state, which may be short-lived."]}, "run_times": ["a search for a fragment's layers with the learned potential PET-MAD (226 atoms): 4,236 s on 16 vCPUs (AMD EPYC).", "anneals by molecular dynamics, and relaxations with a learned potential, and not DFT (142 atoms): 165 s on one shared H100.", "relaxations with a learned potential, and not DFT (142 atoms): 2 s on one shared H100.", "rev-vdW-DF2 relaxation of a slab in our DFT code, 4 runs (142 atoms): 279 to 338 s each on 16 vCPUs (AMD EPYC).", "rev-vdW-DF2 single point on a slab in our DFT code, with a search for lower electronic states, 2 runs (142 atoms): 165 to 881 s each on 16 vCPUs (AMD EPYC, Intel Xeon).", "a search for a fragment's poses with the learned potential PET-MAD (108 atoms): 342 s on 16 vCPUs (Intel Xeon).", "a search for a fragment's poses among spectators with the learned potential PET-MAD (150 atoms): 669 s on 16 vCPUs (AMD EPYC).", "a search for a step's saddles with the learned potential PET-MAD (150 atoms): 7,162 s on 16 vCPUs (Intel Xeon).", "rev-vdW-DF2 search for a saddle and its ends in our DFT code, with the learned potential PET-MAD choosing the steps (150 atoms): 37,437 s on 16 vCPUs (Intel Xeon).", "a run of our DFT code that needed more memory, 2 runs (142 to 150 atoms): 220 to 243 s each on 16 vCPUs (AMD EPYC).", "rev-vdW-DF2 single point on a slab in our DFT code, with a search for lower electronic states, 2 runs (142 to 150 atoms): 429 to 460 s each on 32 vCPUs (Intel Xeon).", "r²SCAN+rVV10 single point on a slab in our DFT code, with a search for lower electronic states, 2 runs (142 to 150 atoms): 686 to 801 s each on 16 vCPUs (Intel Xeon).", "optB88-vdW single point on a slab in our DFT code, with a search for lower electronic states, 2 runs (142 to 150 atoms): 158 to 159 s each on 16 vCPUs (AMD EPYC).", "RPBE single point on a slab in our DFT code, with a search for lower electronic states, 2 runs (142 to 150 atoms): 159 to 171 s each on 16 vCPUs (Intel Xeon).", "rev-vdW-DF2 relaxation of a held top in our DFT code, with the learned potential PET-MAD choosing the steps (150 atoms): 748 s on 16 vCPUs (Intel Xeon).", "rev-vdW-DF2 force constants of an adsorbate by finite differences in our DFT code, 2 runs (150 atoms): 868 to 1,539 s each on 16 vCPUs (AMD EPYC)."]}